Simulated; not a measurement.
{"formula": "NbO2", "space_group": "I4_1/a", "property": "point defect", "of": {"defect": "C on O's site", "site": ["O", "16f", 0.1094, 0.3851, 0.4868]}, "method": {"name": "HSE06 supercell at one k-point, with the atoms held where r²SCAN left them after a search in PBEsol, and corrected for its size", "program": "VASP 6.6.1, with our DFT code for the band gap and the permittivities, and pydefect 0.10.1 for the correction"}, "notes": ["Only the nearest neighbours are listed, so longer bonds may be left out.", "The remaining notes are on the crystal's structure and ground state.", "A crystal with this formula and space group has been made, but this one began from another, predicted structure, and needn't have the same arrangement of atoms."], "caution": "Some of these results are doubtful; see the notes after them.", "structure": {"origin_choice": 2, "cell": {"a": 9.688, "c": 5.991}, "sites": [["Nb", "16f", 0.0115, 0.0078, 0.2767], ["O", "16f", 0.1027, 0.4012, 0.0078], ["O", "16f", 0.1094, 0.3851, 0.4868]], "relaxed_in": "r²SCAN", "starting_structure": "a calculated one from the Open Quantum Materials Database"}, "values": {"host_band_gap_eV": 1.28, "stable_charges": null, "transition_levels": [{"charges": "0/-2", "above_valence_band_eV": null, "below_conduction_band_eV": null}]}, "ground_state": {"method": "r²SCAN", "program": "our DFT code", "energy_above_hull_meV_per_atom": 0, "magnetic_order": "none"}, "notes_on_the_results": {"notes": ["Charges from 0 to −2 were calculated, in a supercell of 72 atoms whose images lie 9.7 Å apart. There, at one mean-value k-point, away from Γ, VASP relaxed ten defect structures with PBEsol, and then, with r²SCAN, the best at each charge that the defect held. A relaxation stops, often at its first step in the second functional, once it is predicted to gain under 4 meV more in the first or 8 meV in the second, and that gain is counted. One that runs out of steps may have up to 50 meV left. The size correction (after Kumagai and Oba) uses a static permittivity of 21 to 32 by axis. Of two sites it is on the one that is lowest at a charge of −2, by 0.31 eV in PBEsol. Its other charges were started only there, and on another site its levels may differ.", "VASP then ran HSE06 on two of the defect's structures and on the perfect cell, with the atoms held. Those are the states that were stable in r²SCAN or might become so, and the hybrid hasn't tested any other charge. The valence-band top is the perfect cell's highest level, moved by r²SCAN's step from its k-point to the true top, and the gap of 1.3 eV is HSE06's by our DFT code.", "The study in r²SCAN has these doubts. At a charge of −2, but for the move of the conduction-band bottom to HSE06's, electrons are bound hardly more deeply than in the perfect crystal, if at all, and may lie on the host. So that charge isn't counted. Whether a charge more negative than 0 is stable isn't known, since that turns on an energy that this method can't give. The hybrid ran only on its structures, so a level beside a charge of −2 isn't settled here either.", "As the Fermi level rises through the gap, the defect's charge seems to go from 0 to −2. (0/−2) isn't settled: at a charge of −1, not every starting structure settled in the search for a distortion that traps its hole. Whatever that state's energy, the charges 0 and −2 cross 1.01 eV above the valence-band top and 0.27 eV below the conduction-band bottom. The charge of 0 may not be stable at all, since the state at a charge of −1 may lie lower. No positive state was found to be stable in the gap.", "Counting from the valence-band top, the study from r²SCAN's energies, in the same gap, has (0/−2) unsettled at 1.02 eV. Not all of that study's levels are settled.", "At a charge of −2, it has 3 Nb at 1.94 to 2.06 Å, where O had 3 Nb at 2.01 to 2.08 Å. At a charge of 0, it has 3 Nb at 1.96 to 2.11 Å, where O had 3 Nb at 2.01 to 2.08 Å.", "No run was made at a positive charge, since the search stops where PBEsol shows no level of the defect's own for more holes, so such a state isn't ruled out. Not every starting structure settled in the search for a distortion that traps a hole at a charge of −2, so a lower state at a charge of −1 may have been missed.", "The remaining notes are on the crystal's structure and ground state.", "At its size, the gap in r²SCAN is typically 20 to 40% too narrow, by our tests, and can be under half the real one."], "on_the_method": {"known_error": "Only two deep acceptors' levels were checked, which were 0.06 and 0.13 eV deeper than measured."}}, "run_times": {"this_property": ["Our DFT code, r²SCAN single point (24 atoms, 32 k-points): 9 s on 4 vCPUs (AMD EPYC).", "Our DFT code, HSE06 single point with band energies (24 atoms, 81 k-points, bands at 2 k-points): 2.3 min on 16 vCPUs (AMD EPYC).", "Our DFT code, r²SCAN single point with band energies (24 atoms, 81 k-points, bands at 4 k-points): 13 s on 4 vCPUs (AMD EPYC).", "Our DFT code, r²SCAN DFPT Γ-point phonons, permittivity and Born charges with their ground state (24 atoms, 160 k-points, further k-points of its own for the field's response): 1.9 min on 16 vCPUs (AMD EPYC).", "pydefect, finite-size charge corrections, 10 runs: 2 to 3 s each on 4 vCPUs (AMD EPYC), summing to 25 s.", "Its runs, timed or not, include those on the perfect crystal, and the semilocal search for the defect's structures."]}}